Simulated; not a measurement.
{"formula": "CaGaB3O7", "space_group": "Cmme", "property": "Seebeck coefficient against doping and temperature", "of": {"carriers": "holes"}, "method": {"name": "Boltzmann equation at a constant relaxation time, on r²SCAN's bands with spin–orbit coupling", "program": "The DFT code and BoltzTraP2 26.3.1", "known_error": "In our only tests with gaps over 1 eV in r²SCAN, on three oxides and TiCoSb, whose gaps reach 2.2 eV, it fell short of all 14 measured coefficients, typically by a third."}, "notes": ["BoltzTraP2 interpolated the bands from 152 k-points that symmetry leaves distinct, and misses further points near the edges by about 1 meV.", "Each mass is that of one parabolic band with as many holes and the same conductivity or Seebeck coefficient.", "The values without an axis are for grains of all orientations side by side.", "While one sign of carrier conducts, the coefficient depends on how the relaxation time changes with energy, and not on its length. The second set of values has scattering in proportion to the density of states, which in doped crystals missed measurements by more, nearly always falling short, and sometimes had the wrong sign.", "Doping only moves the Fermi level in the static crystal's bands, which is crude at 10²¹ per cm³. Phonon drag and polarons are left out, and whether the crystal can be so doped or so heated isn't calculated.", "The remaining notes are on the crystal's structure and ground state.", "The gap in r²SCAN is typically 20 to 30% too narrow, by our tests."], "caution": "Some of these results are doubtful; see the notes after them.", "structure": {"cell": {"a": 7.968, "b": 11.806, "c": 4.464}, "sites": [["Ca", "4e", 0.25, 0.25, 0], ["Ga", "4c", 0, 0, 0], ["B", "4b", 0.25, 0, 0.5], ["B", "8m", 0, 0.1379, 0.4599], ["O", "4g", 0, 0.25, 0.3296], ["O", "8m", 0, 0.1356, 0.7735], ["O", "16o", 0.1478, 0.0748, 0.3085]], "relaxed_in": "r²SCAN", "starting_structure": "a guess, made by putting other elements into another crystal's structure, and relaxing or resizing it with learned potentials"}, "values": {"net_doping_per_cm3": [1e+18, 1e+19, 1e+20, 1e+21], "seebeck_coefficient_microvolt_per_K": {"300 K": [589, 393, 219, 114], "600 K": [745, 548, 354, 181], "900 K": [815, 617, 420, 230]}, "seebeck_coefficient_with_scattering_by_density_of_states_microvolt_per_K": {"300 K": [493, 296, 114, -6], "600 K": [621, 423, 228, 59], "900 K": [702, 504, 307, 122]}, "seebeck_coefficient_by_axis_microvolt_per_K": {"a": {"300 K": [574, 378, 200, 89], "600 K": [726, 528, 335, 170], "900 K": [812, 614, 417, 233]}, "b": {"300 K": [640, 445, 278, 148], "600 K": [782, 583, 387, 198], "900 K": [822, 624, 426, 229]}, "c": {"300 K": [572, 376, 199, 96], "600 K": [726, 528, 335, 168], "900 K": [806, 608, 412, 226]}}, "conductivity_over_relaxation_time_1e18_per_ohm_m_s": {"300 K": [0.019, 0.18, 1.7, 12], "600 K": [0.011, 0.11, 1.0, 8.6], "900 K": [0.007, 0.07, 0.69, 6.2]}, "conductivity_over_relaxation_time_by_axis_1e18_per_ohm_m_s": {"a": {"300 K": [0.033, 0.33, 3.0, 17], "600 K": [0.016, 0.16, 1.5, 12], "900 K": [0.01, 0.1, 0.98, 8.6]}, "b": {"300 K": [0.013, 0.13, 1.3, 15], "600 K": [0.011, 0.11, 1.1, 11], "900 K": [0.0081, 0.081, 0.81, 7.5]}, "c": {"300 K": [0.01, 0.099, 0.9, 5.2], "600 K": [0.0049, 0.049, 0.47, 3.6], "900 K": [0.003, 0.03, 0.29, 2.6]}}, "fermi_level_below_the_valence_band_top_eV": {"300 K": [-0.11, -0.04, 0.02, 0.12], "600 K": [-0.3, -0.18, -0.06, 0.07], "900 K": [-0.54, -0.36, -0.18, 0.01]}, "conductivity_mass_in_electron_masses": {"300 K": [1.5, 1.5, 1.6, 2.3], "600 K": [2.6, 2.6, 2.7, 3.3], "900 K": [4.0, 4.0, 4.1, 4.5]}, "seebeck_mass_in_electron_masses": {"300 K": [2.1, 2.1, 2.4, 4.2], "600 K": [3.5, 3.5, 3.6, 4.1], "900 K": [4.0, 4.0, 4.0, 4.1]}, "highest_power_factor_over_relaxation_time_1e10_W_per_m_K2_s": {"300 K": 16, "600 K": 28, "900 K": 33}, "doping_at_that_power_factor_per_cm3": {"300 K": 1e+21, "600 K": 1e+21, "900 K": 1e+21}, "seebeck_coefficient_at_that_power_factor_microvolt_per_K": {"300 K": 114, "600 K": 181, "900 K": 230}, "gap_of_these_bands_eV": 5.45}, "ground_state": {"method": "r²SCAN", "program": "dft", "energy_above_hull_meV_per_atom": 4, "magnetic_order": "none"}, "notes_on_the_results": {"notes": ["The bands have a gap of 5.45 eV, against a gap of 5.45 eV without spin–orbit coupling.", "Within 0.3 eV of their top, the valence bands have maxima at the zone-boundary point k = (0, 1, 0) (one valley), at a point near k = (0.4, 0, 0.5) (2 valleys, 0.09 eV lower), at a point near k = (0.02, 0.88, 0.24) (2 valleys, 0.20 eV lower), at the zone-boundary point k = (0, 1, 0.5) (one valley, 0.20 eV lower) and further off at other points. Here k is in the reciprocal axes of the conventional cell. Valleys with a barrier of under 15 meV between them count as one.", "The highest power factor is sought among the dopings of 10¹⁷ to 10²¹ per cm³ that give the coefficient the carriers' own sign, and leave the Fermi level within 0.5 eV of the gap. At 300, 600 and 900 K it is still rising at one of those limits."]}, "run_times": {"this_property": ["r²SCAN+SOC single point with band energies, 3 runs (24 atoms, 54 k-points): from 25 s (bands at 48 k-points) to 27 s (bands at 30 k-points) on 16 vCPUs, summing to 79 s.", "BoltzTraP2, band interpolation and Boltzmann transport (24 atoms, 13 bands, 152 irreducible k-points): 6 s on 4 vCPUs (AMD EPYC).", "BoltzTraP2, band interpolation and search for valleys (24 atoms, 13 bands, 152 irreducible k-points): 3 s on 4 vCPUs (AMD EPYC).", "Together these used 22 vCPU-minutes."]}}